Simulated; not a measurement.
{"material": "amorphous SiO₂/largely crystalline HfO₂ with an oxide layer of 75% Be and 25% Sc", "family": "dipole layers between amorphous silica and largely crystalline hafnia", "design": {"dopant": "Sc", "codopant": "Be", "share": 75}, "added_cations_1e14_per_cm2": {"Be": 5.44, "Sc": 1.81}, "method": "Learned potentials made this structure. NEP89 quenched the two films, and PET-MAD relaxed them, and then, with every mass set to 25 u, melted the middle of the stack at 5000 K, held it at 3200 K for 4.5 ps, cooled it to 1400 K in 9 ps and then to 100 K, and relaxed it. r²SCAN at 500 eV (PAW, Γ point, dipole correction) then relaxed it for up to 12 steps, towards 0.12 eV/Å. Atoms tagged 0 stayed where the potentials put them, and those tagged 2 moved as one body. The undoped stacks' and crystalline oxides' values were calculated beforehand in the DFT code, with the same PAW files. A threshold shift is the vacuum step of a blank, which is the same stack with a layer of HfO₂, less this stack's.", "check_against_measurements": "This method missed its check: for six elements, differences between mean shifts were 0.32 V off, where 0.25 was allowed and predicting no change gives 0.44. That supports a large change's direction, and not its size. The other quantities are unchecked. No measured shift was compared for Be. Measured with Sc alone, in other stacks: −0.05 V for a whole film of its oxide, with fixed charge taken out (Adachi et al., ECS Transactions 11(4), 157, 2007).", "limits": "There is no silicon channel, gate metal or fixed charge, and the layer was put at the interface by hand. The potentials have no explicit long-range electrostatics. PET-MAD's energies favour large dipoles more than r²SCAN's do, so it probably exaggerates differences between layers. The slab's free faces can set its gap. The melt's height is fixed by an assumed volume for each oxide, which the added thickness mostly repeats.", "note": "This is one small glass. Its step scatters from glass to glass by 0.6 to 1.2 V, depending on the layer, so only the mean of many is a prediction. A state's shares are as the DFT code divides it among the atoms, and another division would give other shares.", "zero_of_the_shifts": "The blank only adds HfO₂ to HfO₂, which should shift nothing, yet its vacuum step lies 0.26 ± 0.05 V from that of the stack with no layer, for an unknown cause. So the zero of these shifts is unsure by about that much, and those from the blank were mostly more negative than the measured ones.", "threshold_shift_of_all_cells_V": {"mean": 0.051, "standard_error": 0.065, "cells": 128, "mean_from_the_stack_with_no_layer": 0.316}, "r2SCAN": {"vacuum_step_hafnia_less_silica_eV": -2.191, "slab_gap_eV": 3.712, "highest_filled_state_shares": {"O": 0.92, "Si": 0.01, "Hf": 0.02, "Be": 0.04, "Sc": 0.01}, "lowest_empty_state_shares": {"O": 0.44, "Si": 0.0, "Hf": 0.55, "Be": 0.0, "Sc": 0.0}, "threshold_shift_V": 1.02, "largest_force_left_eV_per_angstrom": 0.064, "dopants": {"Be": {"effective_coordination_number": 3.23, "oxygen_bond_angstrom": 1.568, "share_of_its_oxygens_on_Si": 0.53, "share_of_its_oxygens_on_Hf": 0.53}, "Sc": {"effective_coordination_number": 5.48, "oxygen_bond_angstrom": 2.09, "share_of_its_oxygens_on_Si": 0.0, "share_of_its_oxygens_on_Hf": 0.8}}, "Si_O_Si_bridges": 43, "oxygens_on_one_Si": 10, "O_O_bonds": 0}, "structure_from_the_learned_potentials": {"cell_angstrom": [10.5, 10.5, 28.0], "elements": "O O O O O Si Si O O O O O O O Si O O Si O O O Si Si Si Si O O Si O O O Si O Si O O O O O O O Si O O O Si O Si O O Si Si O O Si O Si O O Si Si O O O Si O Si O O Si O Si Hf Hf Hf Hf Hf O O O O Hf O O Hf O Hf Hf Hf O O O O Hf O Hf O O O O O O O O O O O O O O O Hf Hf O Hf O Hf O O O Hf O Hf O O O O Hf O Hf O Hf Hf Hf O O O O O O O O O Hf Be O Be Be Sc O Be O O O Be Be O O Sc O O", "tags": "11101111001111100001111010001011000001101101100001000001001011000110000121212121212221212211122211122221221121121221221211112211111121221221221111111111111111111", "positions_angstrom": [[3.806, 0.224, 12.427], [2.325, 7.646, 10.544], [2.142, 4.63, 10.244], [6.349, 4.383, 5.903], [6.769, 8.983, 9.529], [3.42, 9.688, 13.629], [1.858, 4.639, 11.87], [0.964, 4.668, 16.77], [3.03, 7.819, 6.255], [0.044, 4.913, 8.634], [10.334, 0.408, 9.955], [9.688, 1.855, 12.173], [1.154, 8.571, 16.853], [8.03, 3.866, 12.053], [3.077, 0.921, 11.136], [4.617, 9.996, 6.424], [5.6, 1.878, 5.909], [1.66, 4.864, 8.69], [2.139, 3.711, 7.658], [2.22, 6.048, 12.619], [7.968, 8.47, 11.959], [6.7, 2.959, 11.736], [2.457, 8.825, 9.519], [7.954, 4.515, 6.167], [6.712, 7.996, 10.874], [3.749, 8.804, 8.604], [10.024, 2.492, 7.589], [2.183, 3.877, 6.037], [6.463, 2.776, 10.138], [4.959, 3.397, 7.983], [4.53, 2.106, 14.278], [9.503, 3.362, 11.608], [3.728, 3.622, 5.607], [8.817, 10.15, 6.304], [9.662, 0.844, 5.572], [1.021, 2.878, 5.441], [1.15, 9.013, 8.602], [5.709, 7.911, 12.122], [6.692, 6.689, 9.817], [2.187, 6.271, 8.095], [0.269, 4.273, 12.045], [4.28, 3.569, 13.424], [5.723, 0.973, 8.382], [9.68, 8.385, 10.124], [2.627, 10.244, 10.206], [6.803, 7.678, 8.454], [1.872, 5.429, 5.628], [10.202, 9.527, 9.086], [5.679, 7.827, 7.285], [5.395, 3.721, 12.282], [5.149, 3.364, 6.355], [10.038, 2.383, 5.961], [9.385, 9.998, 7.805], [8.171, 4.303, 7.783], [5.798, 0.552, 6.8], [4.006, 1.937, 10.249], [9.48, 3.697, 8.531], [8.848, 3.365, 5.421], [1.621, 1.447, 11.66], [4.233, 8.568, 7.09], [9.628, 8.464, 11.754], [9.338, 3.163, 10.012], [7.244, 10.468, 6.42], [8.555, 5.945, 5.651], [9.135, 7.288, 6.37], [2.825, 3.578, 12.684], [5.24, 2.291, 9.195], [8.223, 7.359, 7.729], [0.26, 7.228, 6.548], [1.817, 6.752, 6.583], [8.934, 8.699, 5.569], [0.15, 0.745, 11.504], [0.857, 1.438, 22.143], [7.54, 10.298, 17.216], [3.452, 3.188, 21.058], [0.006, 8.366, 18.526], [8.7, 6.688, 21.034], [3.635, 3.159, 18.913], [2.335, 4.937, 20.762], [0.807, 6.743, 14.875], [7.58, 4.939, 20.75], [10.239, 4.89, 18.351], [4.822, 3.192, 22.531], [7.264, 10.182, 22.568], [6.116, 1.436, 22.154], [8.976, 9.972, 18.694], [3.452, 6.69, 21.055], [7.669, 6.605, 16.618], [8.698, 10.188, 21.034], [2.009, 3.186, 22.579], [6.351, 5.21, 17.173], [4.25, 6.75, 18.882], [6.21, 10.376, 18.731], [6.117, 4.938, 22.151], [10.067, 3.188, 22.51], [0.861, 4.935, 22.144], [4.048, 8.822, 16.794], [6.807, 1.561, 12.558], [1.0, 6.59, 18.572], [4.862, 1.444, 20.572], [4.862, 8.438, 20.571], [7.266, 6.688, 22.565], [2.007, 6.688, 22.571], [7.446, 3.003, 15.11], [7.581, 8.437, 20.747], [10.109, 1.441, 20.553], [3.521, 4.928, 16.917], [8.775, 1.454, 17.059], [10.11, 8.442, 20.555], [8.506, 7.313, 14.844], [7.32, 10.047, 14.996], [6.118, 8.435, 22.149], [7.631, 3.249, 17.113], [7.265, 3.189, 22.567], [0.861, 8.439, 22.142], [5.976, 7.204, 15.339], [3.45, 10.191, 21.054], [4.821, 10.191, 22.526], [3.328, 6.879, 15.212], [2.006, 10.189, 22.575], [2.327, 10.2, 17.169], [8.946, 6.869, 18.486], [4.964, 1.49, 18.385], [6.221, 1.31, 16.676], [10.068, 6.689, 22.509], [4.821, 6.69, 22.531], [0.871, 3.148, 18.795], [5.076, 8.595, 18.47], [3.664, 10.222, 18.864], [6.758, 8.326, 13.913], [8.833, 4.882, 16.814], [4.846, 4.839, 18.433], [8.698, 3.189, 21.035], [10.31, 1.414, 18.424], [2.334, 1.44, 20.76], [10.109, 4.936, 20.557], [1.008, 10.196, 18.782], [2.336, 8.442, 20.761], [4.86, 4.943, 20.572], [3.622, 1.537, 16.793], [10.065, 10.194, 22.508], [7.58, 1.437, 20.756], [6.135, 3.129, 18.53], [6.551, 1.448, 14.513], [3.615, 1.311, 15.26], [1.142, 1.384, 16.89], [2.142, 6.959, 14.065], [2.365, 7.445, 11.976], [2.191, 3.179, 17.334], [8.875, 3.245, 18.876], [4.024, 5.518, 15.543], [10.136, 7.274, 12.645], [4.539, 4.663, 14.5], [10.343, 9.844, 12.278], [9.986, 7.051, 14.164], [4.503, 7.987, 15.474], [2.784, 0.058, 14.888], [2.496, 8.42, 13.206], [1.788, 6.51, 16.605], [6.887, 8.302, 17.497], [4.814, 9.125, 14.281]]}, "structure_after_r2SCAN": {"cell_angstrom": [10.5, 10.5, 28.0], "elements": "O O O O O Si Si O O O O O O O Si O O Si O O O Si Si Si Si O O Si O O O Si O Si O O O O O O O Si O O O Si O Si O O Si Si O O Si O Si O O Si Si O O O Si O Si O O Si O Si Hf Hf Hf Hf Hf O O O O Hf O O Hf O Hf Hf Hf O O O O Hf O Hf O O O O O O O O O O O O O O O Hf Hf O Hf O Hf O O O Hf O Hf O O O O Hf O Hf O Hf Hf Hf O O O O O O O O O Hf Be O Be Be Sc O Be O O O Be Be O O Sc O O", "tags": "11101111001111100001111010001011000001101101100001000001001011000110000121212121212221212211122211122221221121121221221211112211111121221221221111111111111111111", "positions_angstrom": [[3.723, 0.341, 12.354], [2.375, 7.663, 10.513], [2.104, 4.673, 10.252], [6.349, 4.383, 5.903], [6.736, 9.032, 9.463], [3.23, 9.837, 13.529], [1.73, 4.734, 11.848], [0.654, 4.912, 16.667], [3.03, 7.819, 6.255], [0.044, 4.913, 8.634], [10.292, 0.42, 9.941], [9.614, 1.9, 12.174], [0.821, 8.756, 16.718], [7.942, 3.912, 12.031], [2.995, 1.004, 11.053], [4.617, 9.996, 6.424], [5.6, 1.878, 5.909], [1.66, 4.864, 8.69], [2.139, 3.711, 7.658], [2.05, 6.154, 12.601], [7.84, 8.628, 11.912], [6.61, 3.024, 11.694], [2.46, 8.855, 9.505], [7.954, 4.515, 6.167], [6.621, 8.101, 10.829], [3.749, 8.804, 8.604], [10.024, 2.492, 7.589], [2.183, 3.877, 6.037], [6.427, 2.808, 10.106], [4.959, 3.397, 7.983], [4.334, 2.257, 14.196], [9.414, 3.401, 11.596], [3.728, 3.622, 5.607], [8.817, 10.15, 6.304], [9.662, 0.844, 5.572], [1.021, 2.878, 5.441], [1.15, 9.013, 8.602], [5.562, 8.059, 12.038], [6.658, 6.744, 9.844], [2.187, 6.271, 8.095], [0.157, 4.344, 12.02], [4.162, 3.708, 13.338], [5.723, 0.973, 8.382], [9.632, 8.405, 10.115], [2.583, 10.292, 10.157], [6.803, 7.678, 8.454], [1.872, 5.429, 5.628], [10.202, 9.527, 9.086], [5.679, 7.827, 7.285], [5.29, 3.795, 12.204], [5.149, 3.364, 6.355], [10.038, 2.383, 5.961], [9.385, 9.998, 7.805], [8.171, 4.303, 7.783], [5.798, 0.552, 6.8], [3.94, 2.002, 10.181], [9.48, 3.697, 8.531], [8.848, 3.365, 5.421], [1.538, 1.508, 11.594], [4.233, 8.568, 7.09], [9.5, 8.536, 11.73], [9.295, 3.163, 10.007], [7.244, 10.468, 6.42], [8.555, 5.945, 5.651], [9.135, 7.288, 6.37], [2.69, 3.681, 12.658], [5.217, 2.296, 9.171], [8.223, 7.359, 7.729], [0.26, 7.228, 6.548], [1.817, 6.752, 6.583], [8.934, 8.699, 5.569], [0.069, 0.793, 11.484], [0.437, 1.643, 21.977], [7.161, 10.462, 17.126], [3.032, 3.394, 20.892], [-0.339, 8.573, 18.384], [8.28, 6.893, 20.868], [3.234, 3.353, 18.756], [1.916, 5.142, 20.596], [0.578, 6.918, 14.811], [7.16, 5.144, 20.584], [9.89, 5.097, 18.205], [4.403, 3.398, 22.365], [6.845, 10.388, 22.402], [5.697, 1.642, 21.988], [8.61, 10.176, 18.572], [3.033, 6.895, 20.889], [7.355, 6.794, 16.524], [8.278, 10.393, 20.868], [1.589, 3.391, 22.413], [6.027, 5.42, 17.116], [3.801, 6.938, 18.693], [5.812, 10.56, 18.626], [5.697, 5.143, 21.985], [9.647, 3.393, 22.344], [0.442, 5.141, 21.979], [3.698, 9.007, 16.635], [6.673, 1.621, 12.508], [0.646, 6.806, 18.467], [4.442, 1.65, 20.406], [4.442, 8.644, 20.405], [6.846, 6.893, 22.4], [1.588, 6.894, 22.405], [7.127, 3.178, 15.007], [7.162, 8.643, 20.581], [9.689, 1.647, 20.387], [3.217, 5.036, 16.711], [8.374, 1.645, 16.947], [9.69, 8.647, 20.389], [8.27, 7.484, 14.78], [7.093, 10.179, 14.952], [5.699, 8.641, 21.984], [7.262, 3.468, 16.994], [6.845, 3.394, 22.402], [0.441, 8.644, 21.976], [5.725, 7.369, 15.242], [3.03, 10.396, 20.888], [4.401, 10.396, 22.36], [3.096, 7.031, 15.103], [1.587, 10.394, 22.409], [1.957, 10.402, 16.995], [8.59, 7.065, 18.347], [4.578, 1.67, 18.228], [5.829, 1.434, 16.54], [9.648, 6.894, 22.343], [4.401, 6.895, 22.365], [0.482, 3.339, 18.627], [4.686, 8.782, 18.318], [3.263, 10.416, 18.695], [6.56, 8.482, 13.832], [8.501, 5.065, 16.666], [4.462, 5.019, 18.279], [8.278, 3.394, 20.869], [9.93, 1.606, 18.262], [1.914, 1.646, 20.594], [9.69, 5.142, 20.391], [0.638, 10.402, 18.623], [1.916, 8.647, 20.595], [4.44, 5.148, 20.406], [3.248, 1.744, 16.632], [9.645, 10.399, 22.342], [7.161, 1.643, 20.59], [5.737, 3.304, 18.372], [6.322, 1.568, 14.441], [3.344, 1.488, 15.116], [0.754, 1.571, 16.722], [1.893, 7.108, 13.986], [2.338, 7.516, 11.94], [1.814, 3.36, 17.16], [8.487, 3.461, 18.73], [3.767, 5.655, 15.376], [9.91, 7.307, 12.608], [4.42, 4.858, 14.358], [10.249, 9.892, 12.266], [9.736, 7.167, 14.119], [4.256, 8.146, 15.352], [2.526, 0.234, 14.726], [2.324, 8.555, 13.111], [1.55, 6.718, 16.536], [6.508, 8.474, 17.418], [4.609, 9.292, 14.21]]}, "run_times": ["melt and quench of 2 cells with the learned potential PET-MAD, 64 runs (161 atoms): 1,920 to 4,810 s each on 4 vCPUs (AMD EPYC, Intel Xeon).", "r²SCAN relaxation, 128 runs (161 atoms): 111 to 1,269 s each on 16 vCPUs (AMD EPYC, Intel Xeon).", "HSE06 single point, 4 runs (161 atoms): 605 to 812 s each on 16 vCPUs (AMD EPYC, Intel Xeon)."]}